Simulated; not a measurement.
{"formula": "Mg4ScNb3N8", "space_group": "R-3m", "property": "electric field gradients and quadrupole couplings", "method": {"name": "r²SCAN", "program": "dft", "known_error": "In our tests on 74 crystals, 83 quadrupole couplings of various elements lay typically 10% from the measured ones, and within 25% four times in five, though small ones can be far off."}, "notes": ["The gradients are for atoms at rest. Vzz is the tensor's principal value of largest size. A coupling is the size of eQVzz/h, for the isotope's tabulated quadrupole moment Q (Stone, IAEA, INDC(NDS)-0833, 2021). A site's number counts its element's sites in the structure's order."], "caution": "Some of these results are doubtful; see the notes after them.", "structure": {"cell": {"a": 6.178, "c": 15.298}, "sites": [["Mg", "3a", 0, 0, 0], ["Mg", "9e", 0.5, 0, 0], ["Sc", "3b", 0, 0, 0.5], ["Nb", "9d", 0.5, 0, 0.5], ["N", "6c", 0, 0, 0.2476], ["N", "18h", 0.1629, 0.8371, 0.0871]], "relaxed_in": "r²SCAN", "starting_structure": "a calculated one from the Alexandria database"}, "values": {"sites": {"Mg1": {"Vzz_1e21_V_per_m2": 0.03}, "Mg2": {"Vzz_1e21_V_per_m2": -0.08, "asymmetry": 0.43, "isotope": "25Mg", "quadrupole_coupling_size_MHz": 0.367, "highest_NQR_line_MHz": 0.106}, "Sc": {"Vzz_1e21_V_per_m2": -0.19, "asymmetry": 0.0, "isotope": "45Sc", "quadrupole_coupling_size_MHz": 1.02, "highest_NQR_line_MHz": 0.218}, "Nb": {"Vzz_1e21_V_per_m2": 2.95, "asymmetry": 0.54, "Vzz_axis": "at 69° to its shortest bond (to N)", "isotope": "93Nb", "quadrupole_coupling_size_MHz": 22.8, "highest_NQR_line_MHz": 3.71}, "N1": {"Vzz_1e21_V_per_m2": -0.14, "asymmetry": 0.0, "isotope": "14N", "quadrupole_coupling_size_MHz": 0.07, "highest_NQR_line_MHz": 0.053}, "N2": {"Vzz_1e21_V_per_m2": -0.38, "asymmetry": 0.87, "isotope": "14N", "quadrupole_coupling_size_MHz": 0.187, "highest_NQR_line_MHz": 0.181}}}, "ground_state": {"method": "r²SCAN", "program": "dft", "energy_above_hull_meV_per_atom": 57, "magnetic_order": "none"}, "notes_on_the_results": {"notes": ["By Löwdin's projections, Nb's d orbitals hold 3.63 electrons, and dxy + dx²−y² − (dxz + dyz)/2 − dz² is +0.03, with z along the axis of Vzz. These counts move charge from anions to cations, so they compare only between sites with like neighbours, and to about 0.03 electron. A positive imbalance makes Vzz more positive, but uneven p orbitals, which aren't counted, often outweigh it.", "At Mg1, Mg2, Sc, N1 and N2, a coarser mesh of k-points may change the gradient by up to a quarter, or by 0.04 × 10²¹ V/m² where it is small.", "At Mg1 the asymmetry comes out as 0.00, and 25Mg's coupling and highest NQR line as 0.13 and 0.039 MHz. Only Vzz is given as a value, and it shows only that the gradient is near zero, since in a metal so small a one may be mostly the k-mesh's noise.", "Where the asymmetry is near 1, Vzz's sign and axis say little.", "The remaining notes are on the crystal's structure and ground state.", "The ground state's Fermi level lies about 1.1 eV above a gap of about 0.5 eV, with 2 electrons between them for every 16 atoms."]}, "run_times": {"this_property": ["r²SCAN single point with electric field gradients (16 atoms, 11×11×11 k-mesh): 11 s on 16 vCPUs (AMD EPYC).", "r²SCAN single point with electric field gradients (16 atoms, 8×8×8 k-mesh): 17 s on 4 vCPUs (AMD EPYC).", "r²SCAN single point (16 atoms, 11×11×11 k-mesh): 18 s on 16 vCPUs (AMD EPYC).", "Together these used 8.9 vCPU-minutes."]}}